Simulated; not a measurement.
{"formula": "ErPdAs", "space_group": "Pnma", "property": "relaxed structure and formation energy", "method": {"name": "r²SCAN", "program": "our DFT code", "known_error": "On compounds of trivalent lanthanides with 4f in the core in our tests, it missed measured volumes by 1.5% and five formation enthalpies by 0.1 eV per atom on average. Its competing phases and elements may have used any of our builds. Put on one zero, their energies agreed within 0.13 meV per atom in nine of ten, but about one magnetic run in fifty ended in another state."}, "notes": ["A learned potential took the relaxation's first steps, and DFT finished it. No distortion of lower symmetry was looked for, except any that an order of spins or orbitals brings, so the crystal may be unstable against one.", "The hull is built from a list of measured and predicted phases of these elements, in the same method. Most of those were relaxed by a learned potential and then loosely by DFT, which in a few left the potential's cell as it was.", "Er is calculated as trivalent, with its 4f electrons held in the core, so their moment and levels are left out. Its PAW file is pslibrary's, regenerated with an added f projector that was set by agreement with VASP.", "Holding 4f in the core leaves false steps in formation energy from one lanthanide to the next. The energy above the hull mostly cancels these steps. A frozen 4f shell overstates the lanthanides' contraction."], "caution": "Some of these results are doubtful; see the notes after them.", "values": {"formation_energy_eV_per_atom": -1.317, "energy_above_hull_meV_per_atom": 3, "band_gap_eV": 0.0, "states_at_fermi_level_per_eV_per_atom": 0.015, "unenhanced_sommerfeld_coefficient_mJ_per_K2_per_mol_of_atoms": 0.03, "density_g_per_cm3": 10.31, "volume_Å3_per_atom": 18.71, "magnetic_order_without_4f_moments": "none", "dimensions_of_bonding": 3, "is_polar": false, "nearest_neighbours_Å": {"Pd–As": 2.59, "Er–As": 2.87}, "neighbours": {"Er": "5 As (3 at 2.87 and 2 at 2.95 Å), 6 Pd at 3.01 to 3.41 Å and 4 Er (2 at 3.61 and 2 at 3.69 Å) [1 more As at 3.93 Å]", "Pd": "4 As (1 at 2.59, 2 at 2.63 and 1 at 2.81 Å), 2 Pd at 3.00 Å and 6 Er at 3.01 to 3.41 Å [PdAs₄ tetrahedron, angles 97 to 116°]", "As": "4 Pd (1 at 2.59, 2 at 2.63 and 1 at 2.81 Å) and 5 Er (3 at 2.87 and 2 at 2.95 Å)"}, "lowest_mixture_of_other_formulas": [{"formula": "ErAs", "space_group": "Fm-3m", "share_of_atoms": 0.533, "formation_energy_eV_per_atom": -1.799, "structure_is_from": "the Materials Project"}, {"formula": "ErPd5As", "space_group": "P4/mmm", "share_of_atoms": 0.467, "formation_energy_eV_per_atom": -0.773, "structure_is_from": "Alexandria"}], "energy_above_that_mixture_meV_per_atom": 3}, "structure": {"cell": {"a": 6.998, "b": 4.072, "c": 7.88}, "sites": [["Er", "4c", 0.0338, 0.25, 0.1926], ["Pd", "4c", 0.1408, 0.25, 0.5632], ["As", "4c", 0.2441, 0.25, 0.8794]], "relaxed_in": "r²SCAN", "before_relaxation": {"source": "a calculated one from the Materials Project", "space_group": "Pnma", "cell": {"a": 6.998, "b": 4.077, "c": 7.882}, "sites": [["Er", "4c", 0.033, 0.25, 0.192], ["Pd", "4c", 0.1429, 0.25, 0.5633], ["As", "4c", 0.2451, 0.25, 0.8793]]}}, "notes_on_the_results": {"notes": ["The states at the Fermi level are averaged over about 0.1 eV. The mesh of k-points doesn't resolve so few, so they and the Sommerfeld coefficient are only rough.", "Through its 5 As, Er shares edges with 6 Er and 6 Pd, and corners with 8 Er (Er–As–Er 134 to 138°) and 8 Pd. Through its 4 As, Pd shares edges with 6 Er and 2 Pd, and corners with 8 Er and 8 Pd (Pd–As–Pd 102 to 128°).", "The formation energy is relative to hcp Er (taken without spin, though weak 5d moments would lower that metal by about 20 meV per atom in r²SCAN with 4f frozen), fcc Pd (ferromagnetic in r²SCAN, unlike the real metal; the moments lower that metal by about 10 meV per Pd atom) and black As (not its usual form).", "Learned potentials relaxed some other structures of this formula and put them higher, and DFT didn't calculate them, so one may still be lower. The nearest are in space groups P6_3/mmc and P6_3mc, and are estimated to lie about 10 and 10 meV per atom higher.", "The relaxed crystal is itself among the listed phases, one from the Materials Project, and the Materials Project or the COD lists a sample in its space group.", "No lower state came from starting with parallel spins.", "Any gap is under 0.05 eV, as the valence and conduction bands touch or nearly do.", "Its bands, in r²SCAN, touch or overlap only slightly, and that functional can close a real gap."]}, "run_times": {"relaxation_and_ground_state": ["The learned potential PET-OMat, first guess at the structure, which DFT may not use (12 atoms): 10 s on 4 vCPUs (AMD EPYC).", "Our DFT code, r²SCAN single point, 5 runs (12 atoms): from 14 s (160 k-points, light settings) to 26 s (160 k-points, spin-polarised, light settings) on 4 vCPUs (AMD EPYC), summing to 1.7 min.", "Our DFT code, r²SCAN single point (12 atoms, 400 k-points): 9 s on 16 vCPUs (AMD EPYC).", "Our DFT code, r²SCAN relaxation (12 atoms, 90 k-points, 6 steps): 12 s on 16 vCPUs (AMD EPYC).", "Our DFT code, r²SCAN single point with band energies, 2 runs (12 atoms, 224 k-points): 15 s (bands at 185 k-points) and 30 s (bands at 584 k-points) on 16 vCPUs (AMD EPYC).", "Our DFT code, r²SCAN single point with band energies, 2 runs (12 atoms, 224 k-points): 26 s (bands at 25 k-points) and 30 s (bands at 17 k-points) on 4 vCPUs (AMD EPYC).", "Together these used 29 vCPU-minutes."]}}